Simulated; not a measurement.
{"formula": "MgMnCm2O6", "space_group": "P2_1/c", "property": "orbital make-up of the electronic states", "method": {"name": "r²SCAN+U (U = 1.7 eV on Mn), with Löwdin's projections of the states", "program": "our DFT code", "known_error": "In our tests on eleven compounds of Cr to Ni, VASP's U, which acts on other orbitals than our DFT code's, gave the d states 1 to 9 points more of the valence edge, in one made the lowest empty state another band's, and moved the d states' centre up by up to 0.4 eV and the anion's p down by up to 0.6 in the five where those were compared, while another choice of orbitals often changes a share by 10 to 60% of itself."}, "notes": ["Our DFT code projects the states on free atoms' orbitals, made orthogonal by Löwdin's method, and our own script averages over energy, so counts and shares are approximate.", "A shell's centre is the mean energy of the middle 80% of its filled states, over all its element's atoms, and its marks are the means around their 10% and 90% points. Its count includes its share of the bonds, so a formally empty shell has one too.", "What a shell has below the lowest energy that is counted, as in the 2s bands of N, O and F, is left out, so its count can be short.", "Energies are from the valence-band top, and states are counted down to −12 eV. A shell may have gaps between its marks, so its centre is a mean and needn't be a level. Weight in a distant band can pull a mark far out, and the centre too.", "The U lowers the filled states of the shell that it acts on and raises the empty ones, so these figures depend on its size.", "In reality the 5f states of Cm are much changed by spin–orbit coupling and by correlation, which are left out, so their figures are only a rough guide.", "The shares of the highest filled and the lowest empty state are means over any states that are degenerate with them. Those within 0.3 eV can differ, since a flatter band nearby can outweigh that state.", "The rest of the states lies in shells that aren't named, such as most elements' outer s, or in no orbital, as between the atoms. Most metals' empty p shells aren't projected on, so their neighbours' counts and shares take in part of that weight.", "The d shell of Cm is wide enough to take in part of the neighbours' states, so its weight in the filled states can be too high.", "The remaining notes are on the crystal's structure and ground state.", "Nearly all the compounds of Cm from which the hull is built are copies of like elements' compounds, so a missing competing phase is likelier than usual.", "In our tests on oxides, the gap in r²SCAN with a U missed measured ones by 0.5 eV on average, and was about as often too wide as too narrow.", "With spin–orbit coupling a gap in r²SCAN+U is usually too narrow, so it needn't be nearer the real one than the gap without.", "r²SCAN+U can choose the wrong magnetic order, or give one to a crystal that really has none."], "caution": "The crystal's structure or ground state is in some doubt; see the notes after the results.", "values": {"filled_shells": {"Mn 3d": {"electrons_per_atom": 4.8, "centre_eV": -4.16, "lower_mark_eV": -5.7, "upper_mark_eV": -1.5}, "Cm 6d": {"electrons_per_atom": 1.2, "centre_eV": -3.23, "lower_mark_eV": -5.2, "upper_mark_eV": -1.1}, "Cm 5f": {"electrons_per_atom": 7.1, "centre_eV": -0.81, "lower_mark_eV": -2.2, "upper_mark_eV": -0.2}, "O 2p": {"electrons_per_atom": 5.0, "centre_eV": -2.73, "lower_mark_eV": -4.9, "upper_mark_eV": -0.8}}, "shares_within_0.3_eV_of_the_valence_band_top_percent": {"Cm 5f": 62, "O 2p": 33, "Cm 6d": 2, "Mn 3d": 1, "the rest": 2}, "shares_within_0.3_eV_of_the_conduction_band_bottom_percent": {"Mn 3d": 51, "O 2p": 37, "Cm 6d": 3, "Cm 5f": 2, "the rest": 7}, "shares_of_the_highest_filled_state_percent": {"Cm 5f": 61, "O 2p": 35, "Cm 6d": 2, "Mn 3d": 1, "the rest": 2}, "shares_of_the_lowest_empty_state_percent": {"Mn 3d": 53, "O 2p": 33, "Cm 6d": 3, "Cm 5f": 1, "the rest": 10}}, "structure": {"cell": {"a": 5.387, "b": 5.523, "c": 9.382, "beta": 125.19}, "sites": [["Mg", "2a", 0, 0, 0], ["Mn", "2d", 0.5, 0, 0.5], ["Cm", "4e", 0.2379, 0.0511, 0.7498], ["O", "4e", 0.1739, 0.1992, 0.456], ["O", "4e", 0.2557, 0.718, 0.4529], ["O", "4e", 0.3454, 0.0223, 0.2597]], "relaxed_in": "r²SCAN+U (U = 1.7 eV on Mn)", "starting_structure": "a guess, made by putting other elements into another crystal's structure, with its cell estimated from like compounds, by learned potentials and a fit to DFT's volumes"}, "ground_state": {"method": "r²SCAN+U", "program": "our DFT code", "energy_above_hull_meV_per_atom": 0, "magnetic_order": "antiferromagnetic"}, "notes_on_the_results": {"notes": ["The remaining notes are on the crystal's structure and ground state.", "The ground state's band edges weren't searched for again with spin–orbit coupling, so its gap with that may be too wide."]}, "run_times": {"this_property": ["Our DFT code, r²SCAN+U single point with density of states (40 atoms, 60 k-points, 440-point k-mesh for the density of states, spin-polarised): 16 min on 16 vCPUs (Intel Xeon)."]}}